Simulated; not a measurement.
{"formula": "BaAgCu2Cl6", "space_group": "P-1", "property": "orbital make-up of the electronic states", "method": {"name": "r²SCAN+U+rVV10 (U = 3 eV on Cu), with Löwdin's projections of the states", "program": "our DFT code", "known_error": "In our tests on eleven compounds of Cr to Ni, VASP's U, which acts on other orbitals than our DFT code's, gave the d states 1 to 9 points more of the valence edge, in one made the lowest empty state another band's, and moved the d states' centre up by up to 0.4 eV and the anion's p down by up to 0.6 in the five where those were compared, while another choice of orbitals often changes a share by 10 to 60% of itself."}, "notes": ["Our DFT code projects the states on free atoms' orbitals, made orthogonal by Löwdin's method, and our own script averages over energy, so counts and shares are approximate.", "A shell's centre is the mean energy of the middle 80% of its filled states, over all its element's atoms, and its marks are the means around their 10% and 90% points. Its count includes its share of the bonds, so a formally empty shell has one too.", "Energies are from the Fermi level, and states are counted down to −12 eV, or −17 for Ba 5p and Cl 3p. A shell may have gaps between its marks, so its centre is a mean and needn't be a level. Weight in a distant band can pull a mark far out, and the centre too.", "The U lowers the filled states of the shell that it acts on and raises the empty ones, so these figures depend on its size.", "Densities of states are of both spins, and are converged to about 5%, except beside narrow peaks and in dips. Those at the Fermi level are averaged over about 0.1 eV, so beside a steep edge they take in its tail.", "The rest of the states lies in shells that aren't named, such as most elements' outer s, or in no orbital, as between the atoms. Most metals' empty p shells aren't projected on, so their neighbours' counts and shares take in part of that weight.", "The empty d shell of Ba is projected on for the shares, and not for the counts.", "The d shell of Ba is wide enough to take in part of the neighbours' states, so its weight at the Fermi level can be too high.", "These states are calculated without spin–orbit coupling, which would split Ba 5p.", "The remaining notes are on the crystal's structure and ground state.", "r²SCAN+U+rVV10 can choose the wrong magnetic order, or give one to a crystal that really has none."], "caution": "The crystal's structure or ground state is in some doubt; see the notes after the results.", "structure": {"cell": {"a": 6.55, "b": 6.921, "c": 7.265, "alpha": 92.66, "beta": 113.43, "gamma": 115.25}, "sites": [["Ag", "1a", 0, 0, 0], ["Ba", "1g", 0, 0.5, 0.5], ["Cu", "2i", 0.4963, 0.2626, 0.7731], ["Cl", "2i", 0.1893, 0.7839, 0.2323], ["Cl", "2i", 0.1905, 0.956, 0.7664], ["Cl", "2i", 0.4542, 0.404, 0.2335]], "relaxed_in": "r²SCAN+U+rVV10 (U = 3 eV on Cu)", "starting_structure": "a calculated one from the Alexandria database"}, "values": {"filled_shells": {"Ag 4d": {"electrons_per_atom": 9.7, "centre_eV": -2.53, "lower_mark_eV": -4.3, "upper_mark_eV": -0.8}, "Ba 5p": {"electrons_per_atom": 6.0, "centre_eV": -11.99, "lower_mark_eV": -12.3, "upper_mark_eV": -11.9}, "Cu 3d": {"electrons_per_atom": 9.7, "centre_eV": -2.19, "lower_mark_eV": -4.0, "upper_mark_eV": -0.8}, "Cl 3p": {"electrons_per_atom": 5.6, "centre_eV": -2.91, "lower_mark_eV": -4.6, "upper_mark_eV": -1.0}}, "states_at_the_fermi_level_per_eV_per_atom": 0.42, "mean_states_per_eV_per_atom_in_ranges_from_the_fermi_level": {"−1.5 to 0 eV": 0.95, "−0.3 to 0 eV": 0.5, "0 to 0.3 eV": 0.23, "0 to 1.5 eV": 0.069}, "shares_at_the_fermi_level_percent": {"Cu 3d": 54, "Cl 3p": 36, "Ag 4d": 6, "Ba 5d": 1, "the rest": 3}, "states_at_the_fermi_level_per_eV_per_atom_of_its_element": {"Ag 4d": 0.25, "Ba 5d": 0.036, "Cu 3d": 1.14, "Cl 3p": 0.25}}, "ground_state": {"method": "r²SCAN+U+rVV10", "program": "our DFT code", "energy_above_hull_meV_per_atom": 116, "magnetic_order": "ferromagnetic", "kind_of_order_is_decided_in_this_method": false}, "notes_on_the_results": {"notes": ["Within 1.5 eV of the Fermi level the density of states, per eV and atom and averaged over about 0.1 eV, is highest (1.63) at −1.05 eV. Within 1.5 eV of the Fermi level it is lowest (0.000) at the upper end of that range.", "The remaining notes are on the crystal's structure and ground state.", "The crystal's relaxation began in space group R-3 with 10 atoms in the primitive cell, and didn't keep that symmetry.", "The magnetic order is undecided, since the lowest states are too close to rank with confidence.", "The electrons with a U may settle in several states, and this is the lowest that a search found in this cell.", "The crystal comes out as a metal with its U, which suits insulators: a U favours moments, and an order of charges or orbitals that would open a gap can be missed."]}, "run_times": {"this_property": ["Our DFT code, r²SCAN+U+rVV10 single point with density of states, 2 runs (20 atoms, 100 k-points, 630-point k-mesh for the density of states, spin-polarised): 3.3 to 4.3 min each on 16 vCPUs (AMD EPYC).", "Of these, the runs added for the analysis of the shells (methods run: r²SCAN+U+rVV10) used 53 vCPU-minutes.", "Of these, the runs added for the analysis of the Fermi level (methods run: r²SCAN+U+rVV10) used 68 vCPU-minutes.", "A calculation may also rest on runs that weren't added for it."]}}